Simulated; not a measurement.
{"film": "amorphous SiO₂", "guest": "Li", "method": "Plane-wave PAW DFT in our DFT code, at Γ, in fixed periodic cells with one added atom of the guest. Many starts were proposed by a learned potential, and r²SCAN found every structure here, with a cutoff of 330 eV, coarse grids and a held total spin. Energies are single points at those structures, with a free spin and the program's search for lower electronic states, in r²SCAN, r²SCAN+rVV10 and PBEsol at 570 eV, and in HSE06 and DD-PBE0 at 510 eV. (The cutoffs are smooth, and the program's warnings quote their upper ends, 10% higher.) Another method may prefer another site, spin or path than r²SCAN's. DD-PBE0 is PBE0 with 1/ε∞ of exact exchange, here 0.47. A full shell with a wide gap was tested for a magnetic state only in r²SCAN. There is no spin–orbit coupling, and no thermal or zero-point term. A cell's highest filled and lowest empty Kohn–Sham levels are given where they lie at the guest, shifted for its images, which can put them outside the gap.", "cells": "The film is modelled by 6 periodic cells, with no surface, which were chosen from 12 for a low energy, a wide gap and few dangling bonds. First the learned potential PET-MAD-S 1.6 quenched them from the melt at a median rate of about 80 K/ps, with springs to keep hot anions from pairing. r²SCAN, in an earlier build of our DFT code, then aged each by keeping whichever of over 100 local disturbances lowered it, and r²SCAN+rVV10 relaxed it to zero stress. This record uses 4 of them.", "check_against_measurements": "We found no measured energy of solution or charge level to check these against. Ten ions' bonds in silica, two silicate glasses and As₂Se₃ were a mean of 3.7% from those in X-ray absorption, and mostly too long, which missed our mark of 3%. The measured ions have compensating charges nearby, which these lack, and six are in a glass of another composition.", "known_errors": "Cells scatter by a median 0.14 eV, and in 10 trials another seed's first search moved the stablest energy by a mean of 0.15 eV (each about 6% of a typical one), and at worst by 0.65 eV. In cells four times as large, 9 energies at charge +1 moved by a mean of 0.02 eV (about 1%), 16 at +2 by 0.10 eV (2%), and 10 at higher charges by 0.25 eV (5%), and at worst by 0.53 eV. About a tenth of charged sites have a potential that is centred away from the guest, and can be further off. VASP's r²SCAN, at the same structures, differed from 21 energies of solution by a mean of 0.04 eV (1.5%). A search twice as hard found a site over 0.1 eV lower for 16 of 81 charges, and ended that much higher for 3. Real films have rarer and deeper sites, and other defects, than a few small cells do, and their density may differ.", "film_alone": {"atoms_in_a_cell": {"O": 72, "Si": 36}, "density_g_per_cm3": 2.24, "r²SCAN_permittivity_at_Γ_as_a_median_of_three_cells": {"static": 3.82, "optical": 2.14}, "gap_at_Γ_eV": {"r²SCAN": 6.39, "r²SCAN+rVV10": 6.27, "PBEsol": 5.66, "HSE06": 7.5, "DD-PBE0": 10.58}}, "definitions": "An energy of solution is that of moving one atom from its own crystal (bcc Li, relaxed in each semilocal method on a dense mesh), or from the vacuum, to the lowest site found in a cell. Any electrons go to or from the middle of that method's gap. A real contact sets another Fermi level, and each eV higher adds the charge × 1 eV, so a negative energy needn't mean that the metal dissolves. A charge is the whole cell's, and needn't be the guest's oxidation state. Its images are corrected by Kumagai and Oba's scheme. Charges from 0 to +1 were tried. A learned potential relaxed over 100 starts in a cell, in its voids and its bonds, and at each charge r²SCAN relaxed the lowest few and some others. The guest replaces no atom, so a slow reaction with the film could end lower. A charge has values only if r²SCAN leaves no loose electron, hole or spin in the film in at least half of the cells, though the film's own bonds may take up or give a pair of electrons. A level under 0 or over the gap lies in a band. Two of the film's atoms count as bonded up to 0.33 Å over their covalent radii's sum, unless both are Si, Ge, B or P and they share two or more N, O or C neighbours. A bond is listed as broken or made only if their distance also changes by over 0.5 Å, and a metal's contacts with metals, Si or Ge aren't listed.", "stablest_charge_at_mid-gap": {"r²SCAN": "+1", "r²SCAN+rVV10": "+1", "PBEsol": "+1", "HSE06": "+1", "DD-PBE0": "+1"}, "its_mean_energy_of_solution_eV": {"from_its_crystal": {"r²SCAN": -1.76, "r²SCAN+rVV10": -1.85, "PBEsol": -1.7}, "from_the_free_atom": {"r²SCAN": -3.34, "r²SCAN+rVV10": -3.47, "PBEsol": -3.38, "HSE06": -3.56, "DD-PBE0": -3.93}}, "references'_moments_μB": {"the_free_atom": 1.0}, "methods_agree_on": {"the_sign_from_its_crystal": true, "the_sign_from_the_free_atom": true}, "by_charge": {"+1": {"mean_from_its_crystal_eV": {"r²SCAN": -1.76, "r²SCAN+rVV10": -1.85, "PBEsol": -1.7}, "mean_from_the_free_atom_eV": {"r²SCAN": -3.34, "r²SCAN+rVV10": -3.47, "PBEsol": -3.38, "HSE06": -3.56, "DD-PBE0": -3.93}, "r²SCAN_lowest_sites": {"cell 1": {"from_its_crystal_eV": -1.6, "the_same_in_VASP_6.6.1_eV": -1.58, "charge_correction_in_that_eV": 0.44, "film's_bonds_changed": "none", "neighbours_Å": "O 1.87, O 1.98, O 2.02", "guest's_Bader_charge_e": 0.93, "cell's_moment_μB": 0, "atoms_within_3.6_Å_of_the_guest_xyz": "O -0.50 1.72 0.52; O -0.86 -1.24 1.29; O -0.83 -1.38 -1.23; Si -1.22 -2.28 0.07; O -2.71 0.91 -0.49; Si -2.15 2.05 0.51; Si 0.69 2.73 1.08; O 1.97 1.90 1.60; Si -1.42 -1.19 -2.76; Si -1.43 -1.37 2.84; O -0.26 -3.54 0.19; O -0.51 -0.11 -3.51"}, "cell 2": {"from_its_crystal_eV": -1.71, "charge_correction_in_that_eV": 0.42, "film's_bonds_changed": "none", "neighbours_Å": "O 1.90, O 2.05, O 2.06, O 2.08", "guest's_Bader_charge_e": 0.91, "cell's_moment_μB": 0, "atoms_within_3.6_Å_of_the_guest_xyz": "O -0.20 -0.75 -1.74; O -1.30 1.56 -0.30; O -0.10 -1.31 1.59; O 1.95 -0.54 0.48; O -0.37 1.63 2.02; Si 1.46 -1.04 1.95; O 1.52 1.21 -2.02; Si 0.31 0.45 -2.77; Si -1.71 2.05 1.22; O -2.62 -1.34 1.15; Si -0.83 -2.20 -2.18; Si -1.51 -1.73 2.28; Si -1.85 2.14 -1.75; O -1.04 1.33 -2.91; O -0.46 -3.21 -1.00; O 1.58 0.14 3.01; Si 3.21 -1.15 -0.37"}, "cell 3": {"from_its_crystal_eV": -1.79, "charge_correction_in_that_eV": 0.44, "film's_bonds_changed": "none", "neighbours_Å": "O 2.00, O 2.02, O 2.05", "guest's_Bader_charge_e": 0.93, "cell's_moment_μB": 0, "atoms_within_3.6_Å_of_the_guest_xyz": "O -0.18 0.35 -1.97; O -1.35 -1.40 0.55; O 1.15 1.62 0.51; O 2.35 -0.15 1.88; Si -1.72 -1.30 2.19; Si 1.13 1.07 -2.68; Si 0.92 2.96 -0.44; O -2.28 -1.08 -1.91; Si 2.47 1.39 1.47; Si -2.49 -1.91 -0.57; O -0.51 -0.69 3.08; Si -1.49 -0.12 -2.89; O -0.66 3.28 -0.39; O 1.46 2.43 -1.88"}, "cell 4": {"from_its_crystal_eV": -1.93, "charge_correction_in_that_eV": 0.42, "film's_bonds_changed": "none", "neighbours_Å": "O 1.97, O 2.00, O 2.01, O 2.16", "guest's_Bader_charge_e": 0.92, "cell's_moment_μB": 0, "atoms_within_3.6_Å_of_the_guest_xyz": "O -0.53 -1.12 -1.53; O 0.84 -1.04 1.48; O 0.14 1.77 0.93; O -1.89 1.01 -0.23; Si -1.44 2.22 0.77; O 0.32 0.95 -2.75; O -0.81 -2.80 0.47; Si -0.82 -0.21 -2.87; Si -1.20 -2.56 -1.07; Si 0.23 -2.58 1.67; Si 1.54 2.25 1.61; Si 1.44 -0.40 2.90; O 2.09 1.01 2.51; Si -2.99 1.14 -1.44; O -2.30 0.43 -2.72"}}}}, "charges_with_no_value": {"0": "In r²SCAN an electron lies in the film, away from the guest, in most or all of the cells."}, "run_times": ["relaxations with a learned potential, and not DFT, 16 runs (109 atoms): 3 to 27 s each on one shared H100.", "relaxations at each charge, in r²SCAN at the searches' cutoff, in our DFT code, 3 runs (109 atoms): 29 to 41 s each on one H100.", "single points in r²SCAN, then r²SCAN+rVV10, then PBEsol, with the search for lower states, in our DFT code, 8 runs (108 to 109 atoms): 39 to 73 s each on 8 vCPUs (AMD EPYC).", "single points in HSE06, then DD-PBE0, with the search for lower states, in our DFT code, 8 runs (108 to 109 atoms): 13 to 26 s each on one H200.", "relaxations of the film with the guest taken out, in r²SCAN at the searches' cutoff, in our DFT code, 4 runs (108 atoms): 28 to 63 s each on 4 vCPUs (AMD EPYC).", "relaxations at each charge, in r²SCAN at the searches' cutoff, in our DFT code (109 atoms): 33 s on one H200.", "the free atom in r²SCAN, in our DFT code (1 atoms): 29 s on 8 vCPUs (AMD EPYC).", "the free atom in r²SCAN+rVV10, in our DFT code (1 atoms): 35 s on 8 vCPUs (AMD EPYC).", "the free atom in PBEsol, in our DFT code (1 atoms): 17 s on 8 vCPUs (AMD EPYC).", "the free atom in HSE06, in our DFT code (1 atoms): 22 s on 8 vCPUs (AMD EPYC).", "the free atom in DD-PBE0, in our DFT code (1 atoms): 25 s on 8 vCPUs (AMD EPYC).", "the guest's own crystal, relaxed in r²SCAN, in our DFT code (1 atoms): 8 s on 8 vCPUs (AMD EPYC).", "the guest's own crystal, relaxed in r²SCAN+rVV10, in our DFT code (1 atoms): 10 s on 8 vCPUs (AMD EPYC).", "the guest's own crystal, relaxed in PBEsol, in our DFT code (1 atoms): 7 s on 8 vCPUs (AMD EPYC)."]}